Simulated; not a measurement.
{"material": "amorphous Hf₀.₇Nb₀.₃O₂.₁₅ on GaN", "family": "amorphous insulators on GaN and silicon carbide", "design": {"channel": "GaN", "host": "Hf", "guest": "Nb", "share": 0.3, "nitrogen": 0}, "what": "one cell of amorphous Hf₀.₇Nb₀.₃O₂.₁₅", "formula": "Hf23Nb10O71", "method": "Quenched from the melt with the learned potential PET-MAD, which also gave the vibrations, and relaxed with its cell in r²SCAN (our DFT code). The gap with vibrations is from one snapshot, so its difference from the gap at rest is noisy. A gap is at Γ. It passes over one filled level for every 20 anions, and up to as many empty ones that are spread over fewer than ten atoms. The optical permittivity is from r²SCAN in VASP.", "check_against_measurements": {"summary": "Barriers for holes were compared with 18 photoemission values from three groups, mostly of simple oxides on GaN. A change of insulator within one group's values was 0.63 eV off, against 1.03 eV for predicting no change, but among the metal oxides alone it was hardly better than predicting no change. Barriers for electrons failed the same check (1.6 eV off, no better than no change), and oxynitrides, the interface's own dipole and the other properties are unchecked.", "properties": {"barrier for holes": {"bar": "missed, with an error in a change of 0.63 eV, where 0.5 was allowed and predicting no change gives 1.03", "least_change_taken_as_resolved": "0.65 eV"}}, "failed": {"barrier for electrons": "an error in a change of 1.63 eV, against a bar of 0.50 and 1.60 for predicting no change"}}, "known_limit": "Against 12 measured cases on GaN and SiC, ten of this method's conduction edges were within about 0.8 eV, as often high as low. MgO's was about 3 eV too low, and that of an oxide of Al and Ti 1.5 eV too high. So a change in the barrier for electrons between insulators was no better than predicting none.", "caveats": ["By our own rule, a cell is partly crystallised if its cations' strongest Bragg peak is over half a perfect crystal's. Glassy ones have 0.15 to 0.4 of it, and some lie between.", "The hybrid's gaps of these glasses can miss those of real films by about 2 eV either way. Silica's is 9.9 eV against a measured 8.9 (Afanas'ev and Stesmans, 2000), and MgO's barriers on GaN are 2.3 eV for holes and 0.1 for electrons, against a measured 1.2 and 2.8 (Supardan and colleagues, 2019)."], "quench_ps": 13.8, "partly_crystallised": false, "density_g_cm3": 6.399, "optical_permittivity_zz": 3.722, "gap_ev": {"r2scan": 3.815, "hse06": 5.041, "dielectric_dependent_pbe0": 5.986, "dielectric_dependent_pbe0_with_vibrations": 5.918}, "cations": {"Hf": {"anions_around": 5.957, "median_bond_angstrom": 2.086}, "Nb": {"anions_around": 5.1, "median_bond_angstrom": 1.932}}, "largest_force_left_ev_angstrom": 0.041, "structure_from_learned_potential": {"lattice_angstrom": [[11.729, 0.0, 0.0], [0.0, 11.729, 0.0], [0.0, 0.0, 11.729]], "sites_fractional": [["O", 0.1976, 0.7119, 0.4792], ["Hf", 0.7428, 0.0152, 0.4217], ["Hf", 0.0197, 0.0778, 0.3461], ["O", 0.656, 0.158, 0.469], ["Hf", 0.313, 0.6945, 0.3678], ["O", 0.0501, 0.5131, 0.8075], ["O", 0.1377, 0.9039, 0.0744], ["Hf", 0.6313, 0.3223, 0.4028], ["O", 0.0573, 0.3236, 0.6765], ["O", 0.8933, 0.9522, 0.3291], ["Hf", 0.5668, 0.7873, 0.4777], ["O", 0.3503, 0.0397, 0.849], ["O", 0.7165, 0.0678, 0.2575], ["O", 0.419, 0.4378, 0.1045], ["O", 0.3693, 0.5735, 0.4883], ["Hf", 0.8019, 0.8628, 0.2081], ["O", 0.9503, 0.5724, 0.6042], ["O", 0.3228, 0.4462, 0.8346], ["Hf", 0.4936, 0.8089, 0.1829], ["O", 0.0845, 0.2037, 0.4693], ["O", 0.2384, 0.3195, 0.077], ["Hf", 0.0734, 0.1765, 0.8099], ["O", 0.6603, 0.2106, 0.8429], ["O", 0.9139, 0.4079, 0.1209], ["O", 0.6388, 0.8878, 0.1347], ["O", 0.3967, 0.8074, 0.4719], ["O", 0.4927, 0.7117, 0.6321], ["O", 0.4754, 0.9864, 0.245], ["O", 0.316, 0.8246, 0.2433], ["O", 0.0041, 0.2574, 0.2884], ["Nb", 0.2043, 0.9964, 0.5725], ["Nb", 0.4995, 0.1103, 0.5444], ["Nb", 0.4502, 0.9657, 0.9324], ["O", 0.5115, 0.8438, 0.8548], ["O", 0.3107, 0.6079, 0.0013], ["O", 0.4748, 0.2516, 0.4631], ["O", 0.8258, 0.3911, 0.8546], ["Nb", 0.9546, 0.232, 0.5668], ["O", 0.5935, 0.9621, 0.5312], ["Hf", 0.447, 0.6937, 0.9214], ["O", 0.7662, 0.2165, 0.0368], ["O", 0.6217, 0.408, 0.9686], ["O", 0.3203, 0.6985, 0.8007], ["O", 0.9938, 0.2862, 0.9224], ["O", 0.8401, 0.5713, 0.9876], ["Nb", 0.5887, 0.2564, 0.9783], ["Hf", 0.8637, 0.2543, 0.1763], ["O", 0.9025, 0.1812, 0.7128], ["O", 0.2323, 0.2414, 0.8187], ["Hf", 0.282, 0.193, 0.9776], ["Hf", 0.5765, 0.5647, 0.6507], ["O", 0.4736, 0.4288, 0.646], ["Hf", 0.2171, 0.5656, 0.8553], ["Nb", 0.2558, 0.9535, 0.1612], ["O", 0.8473, 0.7078, 0.2059], ["Hf", 0.3761, 0.3158, 0.7418], ["O", 0.3912, 0.8498, 0.0382], ["O", 0.6636, 0.4305, 0.5242], ["Nb", 0.1223, 0.3586, 0.3488], ["O", 0.4394, 0.2523, 0.9156], ["O", 0.753, 0.3026, 0.288], ["O", 0.5063, 0.429, 0.3478], ["O", 0.6684, 0.5152, 0.1864], ["O", 0.8499, 0.5287, 0.3626], ["Nb", 0.5864, 0.0595, 0.1642], ["Hf", 0.9985, 0.0088, 0.0333], ["O", 0.1043, 0.4516, 0.4764], ["O", 0.1158, 0.0768, 0.6752], ["Hf", 0.9698, 0.4528, 0.9528], ["O", 0.346, 0.0617, 0.0748], ["O", 0.484, 0.1698, 0.6834], ["Hf", 0.8047, 0.5301, 0.5212], ["Hf", 0.3762, 0.4016, 0.483], ["O", 0.6733, 0.654, 0.5207], ["Hf", 0.5043, 0.5348, 0.2109], ["Hf", 0.7181, 0.5205, 0.8812], ["Hf", 0.8278, 0.2175, 0.8699], ["O", 0.69, 0.8572, 0.3671], ["O", 0.572, 0.0589, 0.9945], ["O", 0.2853, 0.326, 0.603], ["O", 0.1273, 0.5101, 0.0058], ["Hf", 0.3121, 0.7127, 0.6152], ["O", 0.1071, 0.9687, 0.4546], ["O", 0.1368, 0.1029, 0.9575], ["Nb", 0.2613, 0.4793, 0.1112], ["O", 0.886, 0.1059, 0.4766], ["O", 0.5196, 0.6711, 0.0847], ["O", 0.2035, 0.5751, 0.6687], ["O", 0.8768, 0.3576, 0.5273], ["Hf", 0.8269, 0.5447, 0.197], ["O", 0.7348, 0.5444, 0.7115], ["O", 0.3497, 0.0549, 0.5194], ["O", 0.3236, 0.5748, 0.239], ["O", 0.5555, 0.2159, 0.1431], ["O", 0.5589, 0.595, 0.8349], ["O", 0.931, 0.0756, 0.8933], ["O", 0.2421, 0.8675, 0.6502], ["Nb", 0.0735, 0.4842, 0.6379], ["O", 0.9551, 0.1012, 0.1666], ["O", 0.1342, 0.4615, 0.2301], ["O", 0.1723, 0.0454, 0.2551], ["O", 0.2739, 0.3281, 0.3599], ["O", 0.8795, 0.8991, 0.0662], ["O", 0.5091, 0.6996, 0.316]]}, "structure_after_r2scan": {"lattice_angstrom": [[11.786, 0.002, 0.251], [0.002, 11.655, -0.172], [0.251, -0.172, 11.664]], "sites_fractional": [["O", 0.1934, 0.72, 0.4875], ["Hf", 0.743, 0.0154, 0.4231], ["Hf", 0.0199, 0.0757, 0.3433], ["O", 0.6535, 0.1601, 0.4674], ["Hf", 0.3085, 0.6996, 0.3716], ["O", 0.047, 0.5212, 0.8122], ["O", 0.1402, 0.8926, 0.0661], ["Hf", 0.6285, 0.3251, 0.4024], ["O", 0.0561, 0.3277, 0.6781], ["O", 0.8926, 0.9518, 0.3265], ["Hf", 0.5663, 0.7856, 0.4784], ["O", 0.3635, 0.0369, 0.8419], ["O", 0.7185, 0.0636, 0.2572], ["O", 0.418, 0.4359, 0.1019], ["O", 0.3598, 0.576, 0.4859], ["Hf", 0.8012, 0.8649, 0.2035], ["O", 0.9537, 0.579, 0.6066], ["O", 0.3189, 0.4497, 0.8374], ["Hf", 0.4946, 0.8099, 0.1835], ["O", 0.0831, 0.2061, 0.4646], ["O", 0.2354, 0.3172, 0.0767], ["Hf", 0.0763, 0.1734, 0.809], ["O", 0.6632, 0.2076, 0.8463], ["O", 0.9147, 0.4091, 0.1229], ["O", 0.6401, 0.8863, 0.1311], ["O", 0.3953, 0.8092, 0.4788], ["O", 0.4894, 0.7073, 0.6312], ["O", 0.4756, 0.9917, 0.2435], ["O", 0.3147, 0.8268, 0.2456], ["O", 0.0073, 0.2553, 0.2843], ["Nb", 0.205, 0.9866, 0.5664], ["Nb", 0.4975, 0.1129, 0.5424], ["Nb", 0.4547, 0.966, 0.9318], ["O", 0.5173, 0.8378, 0.8573], ["O", 0.3054, 0.6102, 0.0072], ["O", 0.4716, 0.2511, 0.4592], ["O", 0.827, 0.3888, 0.8557], ["Nb", 0.9554, 0.2347, 0.5689], ["O", 0.5911, 0.9639, 0.5325], ["Hf", 0.4447, 0.6918, 0.9242], ["O", 0.7674, 0.2143, 0.0416], ["O", 0.6224, 0.4089, 0.9717], ["O", 0.3194, 0.7011, 0.8075], ["O", 0.9931, 0.2854, 0.9222], ["O", 0.8371, 0.5717, 0.9903], ["Nb", 0.5839, 0.2576, 0.9808], ["Hf", 0.8692, 0.2531, 0.1752], ["O", 0.9065, 0.178, 0.7144], ["O", 0.2346, 0.2391, 0.8174], ["Hf", 0.2818, 0.1894, 0.974], ["Hf", 0.5787, 0.5641, 0.6528], ["O", 0.4689, 0.434, 0.6389], ["Hf", 0.2128, 0.5702, 0.8607], ["Nb", 0.2547, 0.9449, 0.1523], ["O", 0.8466, 0.7097, 0.2064], ["Hf", 0.3736, 0.3198, 0.7378], ["O", 0.3937, 0.8479, 0.0403], ["O", 0.6665, 0.4339, 0.5233], ["Nb", 0.1235, 0.3575, 0.3469], ["O", 0.4392, 0.2545, 0.9173], ["O", 0.7568, 0.3024, 0.2903], ["O", 0.5049, 0.4307, 0.3492], ["O", 0.6668, 0.517, 0.1931], ["O", 0.8539, 0.5311, 0.3638], ["Nb", 0.5913, 0.0612, 0.1645], ["Hf", 0.0021, 0.0007, 0.0268], ["O", 0.1114, 0.4513, 0.479], ["O", 0.1188, 0.0799, 0.6649], ["Hf", 0.968, 0.4537, 0.9547], ["O", 0.3438, 0.0569, 0.0671], ["O", 0.4856, 0.1786, 0.6821], ["Hf", 0.8099, 0.5342, 0.5254], ["Hf", 0.3691, 0.4036, 0.4785], ["O", 0.6776, 0.6587, 0.5249], ["Hf", 0.5013, 0.5335, 0.2107], ["Hf", 0.7204, 0.52, 0.8817], ["Hf", 0.8291, 0.2138, 0.8741], ["O", 0.6881, 0.8567, 0.3638], ["O", 0.5748, 0.0591, 0.9944], ["O", 0.283, 0.3274, 0.6036], ["O", 0.1246, 0.5064, 0.0087], ["Hf", 0.3104, 0.7134, 0.6212], ["O", 0.1077, 0.9684, 0.4483], ["O", 0.1396, 0.0964, 0.9504], ["Nb", 0.26, 0.4792, 0.1112], ["O", 0.8835, 0.1092, 0.4778], ["O", 0.5172, 0.6679, 0.0843], ["O", 0.2035, 0.5763, 0.6733], ["O", 0.8807, 0.3628, 0.5338], ["Hf", 0.8247, 0.546, 0.2005], ["O", 0.7379, 0.5427, 0.7107], ["O", 0.3494, 0.0527, 0.5221], ["O", 0.3218, 0.5748, 0.241], ["O", 0.5564, 0.2176, 0.1478], ["O", 0.5585, 0.59, 0.8355], ["O", 0.9349, 0.0719, 0.8926], ["O", 0.2344, 0.8674, 0.6593], ["Nb", 0.0726, 0.4884, 0.6412], ["O", 0.9562, 0.0958, 0.1617], ["O", 0.1327, 0.4638, 0.2328], ["O", 0.1704, 0.0435, 0.2462], ["O", 0.2745, 0.3264, 0.3518], ["O", 0.883, 0.8909, 0.0579], ["O", 0.5074, 0.7021, 0.3158]]}, "run_times": ["r²SCAN and HSE06 on the channel's crystal in our DFT code (4 atoms): 11 s on 16 vCPUs (Intel Xeon).", "melt, quench and vibrations of the glass with PET-MAD, 6 runs (104 atoms): 2,087 to 2,902 s each on 4 vCPUs (AMD EPYC).", "r²SCAN relaxation of the glass in our DFT code, 6 runs (104 atoms): 132 to 905 s each on 16 vCPUs (AMD EPYC, Intel Xeon).", "levels of the glass in our DFT code, once with HSE06 and twice with dielectric-dependent PBE0, 6 runs (104 atoms): 396 to 592 s each on 16 vCPUs (AMD EPYC, Intel Xeon).", "melt and quench of the insulator on the channel with PET-MAD, 10 runs (281 atoms): 957 to 2,094 s each on 16 vCPUs (AMD EPYC).", "r²SCAN relaxation of the stack in our DFT code, 10 runs (371 atoms): 484 to 1,614 s each on 16 vCPUs (Intel Xeon)."]}